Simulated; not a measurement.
{"formula": "La3AgGeS7", "space_group": "P6_3", "property": "band gap", "method": {"name": "HSE06, without phonons or spin–orbit coupling, but for the values that name the coupling", "program": "dft", "known_error": "In our tests on 80 compounds of Cu or Ag, HSE06 missed the measured gap by 0.35 eV on average, and was usually too narrow."}, "notes": ["HSE06's band edges were sought on its k-mesh, at points where the ground state's bands lie at or near their edges, and where its own levels pointed to a narrower gap. So a place that symmetry doesn't fix is usually taken from those bands, and is only rough.", "Coordinates of k are in the reciprocal axes of the conventional cell."], "structure": {"cell": {"a": 10.502, "c": 5.877}, "sites": [["Ag", "2a", 0, 0, 0], ["La", "6c", 0.1238, 0.359, 0.0424], ["Ge", "2b", "1/3", "2/3", 0.6284], ["S", "2b", "1/3", "2/3", 0.2566], ["S", "6c", 0.0908, 0.2646, 0.5275], ["S", "6c", 0.1114, 0.5892, 0.7787]], "relaxed_in": "r²SCAN", "starting_structure": "a calculated one from the Materials Project"}, "values": {"band_gap_eV": 2.82, "gap_type": "indirect", "valence_top_at": "near k = (0, 0, 0.19)", "conduction_bottom_at": "K", "least_direct_gap_eV": 3.02, "least_direct_gap_at": "near k = (0.38, 0.24, 0)", "band_gap_with_spin_orbit_eV": 2.8}, "measured": ["Measured: band gap 2.5 eV (hexagonal)."], "ground_state": {"method": "r²SCAN", "program": "dft", "energy_above_hull_meV_per_atom": 0, "band_gap_eV": 2.29, "magnetic_order": "none"}, "notes_on_the_results": {"notes": ["The gap with spin–orbit coupling is HSE06's, less the 0.02 eV that the coupling takes from the gap in r²SCAN on this structure."]}, "run_times": {"this_property": ["HSE06 single point with band energies (24 atoms, 36 k-points, bands at 4 k-points): 54 s on 32 vCPUs (AMD EPYC).", "r²SCAN+SOC single point with band energies (24 atoms, 36 k-points, with a search for the band edges over many further k-points): 2.3 min on 16 vCPUs (AMD EPYC).", "Together these used 66 vCPU-minutes.", "Of these, the runs added for a study of the band edges with spin–orbit coupling (methods run: r²SCAN+SOC) used 37 vCPU-minutes.", "A calculation may also rest on runs that weren't added for it."]}}